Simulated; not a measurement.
{"fragment": "CH3CNCH2", "formula": "C3H5N", "face": "RhAl(110)", "about": "Part of a network of reactions for the thermal atomic layer deposition of RhAl on itself. The slab was cut from the crystal at rev-vdW-DF2's lattice (a = 2.990 Å), and is 6.4 Å thick, with its lowest 50% of atoms held and Al and Rh outermost. In rev-vdW-DF2 it had the lowest surface energy of 8 endings of 5 low-index faces that aren't polar, each in its smallest cell, at chemical potentials midway between those of the film's equilibria with its two neighbouring solids. In rev-vdW-DF2's tests of this slab with Cl, CO and an adatom, a finer k-mesh than the energies' moved an energy of adsorption by up to 0.04 eV (2.3%), a wider cell (where the site was the same) by 0.009 eV (0.5%), and more held layers by 0.06 eV (3.7%), where the percentages are of those energies' mean size.", "method": "Plane-wave PAW DFT. rev-vdW-DF2 made the structures and vibrations, from starts that learned potentials proposed, and r²SCAN+rVV10, optB88-vdW and RPBE are single points on those structures. optB88-vdW is close kin to rev-vdW-DF2, so their agreement shows little, and RPBE has no dispersion, so it binds large fragments too weakly. A star marks what is adsorbed. Each fragment is alone in its cell on a clean face, where a film that grows is crowded and rough. Energies are electronic, with no zero-point energy unless they say so. The slab is Al32Rh32, with its lowest 32 atoms held, in a cell of 1.01 nm² by 22.5 Å, with a dipole correction. Its k-mesh is 2×2 shifted for structures and 3×3 for energies, which are extrapolated from a Gaussian smearing of 0.2 eV. Each energy had a search for lower electronic states. rev-vdW-DF2's also tested for a magnet, and the other methods have spin only where it found one. Free molecules and solids were relaxed in rev-vdW-DF2 too, in cells and meshes of their own, and each method has one cutoff for them and the slab. Atoms count as bonded within 1.22 times the sum of their covalent radii plus 0.1 Å, and hollows of different stacking aren't told apart. Wavenumbers are with the slab held still, so by the reduced mass the stretch of a bond to one of its atoms is too low, by up to about half where that atom is much the lighter.", "search": "The learned potential PET-MAD relaxed 112 starts, which were made by docking it at random sites. It then tried 64 changes to the lowest. Another learned potential relaxed 144 more starts. DFT relaxed 5 of the proposed structures.", "known_errors": ["Against 9 binding energies of H, O and small molecules on Ru, Rh and Ir, derived from measurements, the mean absolute error was 0.33 eV (29% of the mean size) in rev-vdW-DF2, 0.49 (43%) in r²SCAN+rVV10, 0.33 (29%) in optB88-vdW and 0.29 (25%) in RPBE. In rev-vdW-DF2, all of them were too strong. RPBE's error is mostly that of NH₃ and two alkanes, which it binds too weakly or not at all. In rev-vdW-DF2, 7 differences between them of over 0.2 eV (0.61 on average) were 25% off, and 100% had the right sign. So rev-vdW-DF2 missed our pass mark (0.2 eV and 25%, with differences under 50% off and 85% right in sign). Trends between faces are barely tested. No measured case had a halogen, a precursor or a large ligand, or was on Mo or a compound.", "A random 75 early fragments were searched again, about three times as hard and from another seed. In rev-vdW-DF2 that found a state over 0.1 eV lower (3% of a mean formation energy) in 6 of them, by at most 0.8 eV. The larger ones among them had had about 50 to 65 starts on PET-MAD, where later ones have 112."], "formation_energy_eV": {"reaction": "3 CH4(g) + NH3(g) → CH3CNCH2* + 5 H2(g)", "rev-vdW-DF2": 3.46, "r²SCAN+rVV10": 3.87, "optB88-vdW": 3.4, "RPBE": 4.99, "range": "1.59 eV, 40% of their mean size (0.47 eV without RPBE)", "signs": "agree"}, "in_rev-vdW-DF2": {"bonded": "C to 1 Rh; N to 1 Al and 1 Rh; C to 1 Al and 1 Rh", "bonds_to_the_slab_Å": {"C1–Rh(s)": [2.21], "N4–Al(s)": [1.92], "N4–Rh(s)": [2.25], "C5–Al(s)": [2.07], "C5–Rh(s)": [2.24]}, "own_bonds_Å": {"C1–H2": 1.1, "C1–H3": 1.1, "C1–N4": 1.45, "N4–C5": 1.37, "C5–C6": 1.5, "C6–H7": 1.11, "C6–H8": 1.1, "C6–H9": 1.1}, "bader_charge_e": -1.22, "bader_charges_e": {"C1": 0.17, "H2": 0.02, "H3": 0.03, "N4": -1.34, "C5": -0.16, "C6": 0.02, "H7": 0.02, "H8": 0.01, "H9": 0.01}, "work_function_eV": {"clean": 5.05, "with_it": 4.47}, "d_band_centre_of_the_bonded_atoms_when_clean_eV": -1.61, "largest_move_of_a_slab_atom_Å": 0.22, "wavenumbers_cm-1": "128 149 178 225 252 315 343 395 484 632 643 858 938 973 1035 1076 1139 1284 1338 1408 1411 1431 2906 2960 2967 3020 3036", "poses_and_their_eV_above_it_on_the_structures_mesh": [["C to 1 Rh; N to 1 Al and 1 Rh; C to 1 Al and 1 Rh", 0.0], ["N to 1 Al; C to 1 Al and 2 Rh", 0.01], ["C to 1 Rh (×2); N to 1 Al", 0.12], ["C to 1 Rh; N to 1 Al and 1 Rh; C to 1 Al and 1 Rh", 0.26], ["C to 1 Rh (×2)", 0.31]], "structure_Å": "C1 0.00 0.00 1.91; H2 -0.84 0.27 2.56; H3 0.97 0.16 2.40; N4 -0.08 -1.34 1.36; C5 -0.93 -2.38 1.64; C6 -1.76 -2.35 2.89; H7 -1.10 -2.51 3.77; H8 -2.51 -3.14 2.88; H9 -2.28 -1.39 3.04; Rh(s) 0.02 1.02 -0.06; Al(s) 1.17 -1.52 -0.08; Rh(s) -1.72 -1.33 -0.17; Al(s) -0.70 -3.87 0.21"}, "run_times": ["a search for a fragment's poses with the learned potential PET-MAD (73 atoms): 509 s on 16 vCPUs (Intel Xeon).", "relaxations with a learned potential, and not DFT (73 atoms): 40 s on one shared H100.", "rev-vdW-DF2 relaxation of a slab, 6 runs (64 to 73 atoms): 21 to 191 s each on 16 vCPUs (AMD EPYC, Intel Xeon).", "rev-vdW-DF2 single point on a slab, with a search for lower electronic states, 4 runs (64 to 73 atoms): 12 to 303 s each on 16 vCPUs (AMD EPYC, Intel Xeon).", "r²SCAN+rVV10 single point on a slab, with a search for lower electronic states, 2 runs (64 to 73 atoms): 55 to 94 s each on 16 vCPUs (AMD EPYC).", "optB88-vdW single point on a slab, with a search for lower electronic states, 2 runs (64 to 73 atoms): 19 to 40 s each on 16 vCPUs (AMD EPYC).", "RPBE single point on a slab, with a search for lower electronic states, 2 runs (64 to 73 atoms): 16 to 19 s each on 16 vCPUs (AMD EPYC).", "rev-vdW-DF2 force constants of an adsorbate by finite differences in the DFT code, 2 runs (73 atoms): 243 to 644 s each on 16 vCPUs (AMD EPYC, Intel Xeon)."]}